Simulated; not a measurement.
{"formula": "InAs", "space_group": "F-43m", "property": "a first look at the mean thermal expansion and, from orthorhombic up, each axis's", "method": {"name": "quasi-harmonic phonons in a learned potential, starting from the crystal as relaxed in r²SCAN+rVV10", "program": "the learned potential PET-OMat", "settings": {"potential": "PET-OMat"}, "run_in": "PET-OMat", "by_quantity": ["bulk modulus: PET-OMat, Reuss's bound at 300 K, on a structure that the potential relaxed and DFT didn't", "Grüneisen parameter, linear thermal expansion: PET-OMat, quasi-harmonic to first order, on a structure that the potential relaxed and DFT didn't, at 300 K", "heat capacity: PET-OMat, quasi-harmonic to first order, at constant pressure, on a structure that the potential relaxed and DFT didn't, at 300 K", "mean linear thermal expansion: PET-OMat, quasi-harmonic to first order, on a structure that the potential relaxed and DFT didn't"], "in_general": "The potential, not DFT, relaxes the crystal, whose phonons are calculated with it pulled and pushed. Grüneisen's relation gives the expansion, at the volume of 0 K. A potential's phonons can change erratically with strain. Which axis expands most is often wrong. The potential gives the forces and stresses. Our own scripts relax the crystal and take its compliance and force constants by finite differences, phonopy interpolates those, and the scripts sum over the modes.", "caveats": ["This first-order formula was chosen here over the full quasi-harmonic one because it matched measured expansions better, and this crystal may have been among those compared."]}, "notes": ["Thermal expansion, quasi-harmonic to first order, in the learned potential PET-OMat, which learned PBE. The potential itself relaxed the crystal, to 29.67 Å³ per atom, and every value here is for that structure, which DFT didn't relax. The phonons are on a dense mesh, with the crystal pulled and pushed a little. It leaves out electrons, spins, defects, melting and other changes of phase, and any anharmonicity beyond the modes' shift with strain."], "structure": {"cell": {"a": 6.083}, "sites": [["In", "4a", 0, 0, 0], ["As", "4c", 0.25, 0.25, 0.25]], "relaxed_in": "r²SCAN+rVV10", "starting_structure": "a measured one from the Crystallography Open Database"}, "values": {"mean_linear_thermal_expansion_at_300_K_by_a_learned_potential_in_10⁻⁶/K": 7.0, "mean_linear_thermal_expansion_from_300_to_1000_K_by_a_learned_potential_in_10⁻⁶/K": 7.4, "mean_Grüneisen_parameter_at_300_K_by_a_learned_potential": 0.75, "thermal_pressure_coefficient_at_300_K_by_a_learned_potential_in_MPa/K": 1.0, "Reuss_bulk_modulus_at_300_K_by_a_learned_potential_in_GPa": "46.9 (and 48.4 at 0 K without vibrations)", "heat_capacity_at_constant_pressure_at_300_K_by_a_learned_potential_in_J/(K·mol_of_atoms)": 24.0, "thermal_expansion_along_a_at_300_K_by_a_learned_potential_in_10⁻⁶/K": 7.0, "thermal_expansion_along_b_at_300_K_by_a_learned_potential_in_10⁻⁶/K": 7.0, "thermal_expansion_along_c_at_300_K_by_a_learned_potential_in_10⁻⁶/K": 7.0}, "notes_on_the_results": {"notes": ["At 300 K the mean linear coefficient is 7.0 × 10⁻⁶/K. The mean coefficient is 3.8 at 100 K, 6.4 at 200 K, 7.3 at 400 K, 7.4 at 500 K, 7.5 at 700 K, 7.5 at 1000 K and 7.6 at 1300 K, and averages 7.4 from 300 to 1000 K. The modes and the stiffness are kept as at 0 K, so a real crystal's coefficient usually rises further when hot.", "At 300 K the coefficient is the mean Grüneisen parameter, 0.75, times the heat capacity, 1.33 J/(K cm³), over three times the bulk modulus, 47.7 GPa by Reuss's bound, all at the volume that zero-point motion gives at 0 K. The first two multiply to the thermal pressure coefficient, by which the pressure rises at fixed volume: 1.00 MPa/K.", "The lowest third of the modes, at 54 cm⁻¹ on average and with 69% of their kinetic energy on In, have a Grüneisen parameter of −0.56, and add −1.8 × 10⁻⁶/K to the mean coefficient. For the middle third (152 cm⁻¹, 51% on In) those are 1.32 and 4.1, and for the highest (201 cm⁻¹, 70% on As) 1.57 and 4.7.", "Modes with a negative Grüneisen parameter, which stiffen as the crystal swells, take 1.9 × 10⁻⁶/K from the mean coefficient, which is 22% of what the rest adds. They lie at 52 cm⁻¹ on average, with 69% of their kinetic energy on In.", "Zero-point motion changes the static crystal's volume by +0.35%, and warming to 300 K by a further +0.39%. That takes the bulk modulus from the static crystal's 48.4 GPa to 46.9. The heat capacity at 300 K is 23.9 J/(K·mol of atoms) at constant volume, and 24.0 at constant pressure."]}, "run_times": {"this_calculation": ["The learned potential PET-OMat, relaxation (2 atoms): 11 s on 4 vCPUs (AMD EPYC).", "The learned potential PET-OMat, relaxation, and quasi-harmonic phonons in supercells (2-atom unit cell): 27 s on 4 vCPUs (AMD EPYC).", "Together these used 2.5 vCPU-minutes."]}}